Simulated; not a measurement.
{"formula": "Zn2Te3O8", "space_group": "C2/c", "property": "the electronic and static permittivities, Born charges and optical vibrations at Γ", "method": {"name": "the dielectric response, starting from the crystal as relaxed in PBEsol", "program": "our DFT code", "run_in": "PBEsol", "as_run": ["Our DFT code calculated the response to a field and the vibrations at Γ by perturbation theory in PBEsol, for the relaxed crystal. The k-mesh may be coarse for the vibrations. It wasn't refined further, since a small error in their forces would change the static permittivity by under 4%."], "by_quantity": ["birefringence: PBEsol, of the electrons alone, at long wavelengths; in size", "refractive index: PBEsol, of the electrons alone, at long wavelengths"], "in_general": "Perturbation theory gives the electronic permittivity and, except in most magnets, the Born charges. Where it can't take the ground state's functional, another stands in. Harmonic vibrations give the ions' part. Against measurements, r²SCAN's electronic permittivity was typically 5% off (HSE06's 2%), at worst 31% high or 66% low, and the top frequency 3%. Across 120 crystals, r²SCAN's static permittivity was typically 4% off below 20, and 21% above. Our DFT code gives the electrons' response and force constants. A repeat uses VASP. Our own scripts take slopes where runs give only forces or Berry phases, impose symmetry and sum rules, find the modes, and apply Gonze and Lee's formulas."}, "caution": "Some of these results are doubtful; see the notes after them.", "structure": {"cell": {"a": 12.59, "b": 5.206, "c": 11.708, "beta": 99.6}, "sites": [["Zn", "8f", 0.2292, 0.2115, 0.3437], ["Te", "4e", 0, 0.8542, 0.25], ["Te", "8f", 0.1353, 0.1994, 0.0512], ["O", "8f", 0.0825, 0.0785, 0.3576], ["O", "8f", 0.1132, 0.1155, 0.6384], ["O", "8f", 0.1944, 0.3824, 0.1881], ["O", "8f", 0.2333, 0.5166, 0.4634]], "relaxed_in": "PBEsol", "starting_structure": "a measured one from the Crystallography Open Database"}, "values": {"electronic_permittivity": 4.55, "static_permittivity": 18.3, "refractive_index": 2.134, "birefringence": 0.279, "lowest_optical_vibration_at_Γ_in_cm⁻¹": 48, "highest_vibration_at_Γ_without_the_longitudinal_shift_in_cm⁻¹": 720, "highest_vibration_at_Γ_with_the_longitudinal_shift_in_cm⁻¹": 729}, "notes_on_the_results": {"notes": ["Our DFT code calculated the response to a field and the vibrations at Γ by perturbation theory in PBEsol, for the relaxed crystal. The k-mesh may be coarse for the vibrations. It wasn't refined further, since a small error in their forces would change the static permittivity by under 4%.", "Electronic permittivity ε∞, with the ions held: 4.07 along b, and from 4.32 to 5.27 in the plane of a and c, with a mean of 4.55. Well below the gap and above the vibrations, the mean gives a refractive index of 2.134, and the birefringence is 0.279.", "Born charges in e, as means over directions, with their range over an element's sites: Zn +2.48, Te +3.85 to +4.00, O −2.35 to −1.93.", "Static permittivity, with the ions free and the cell held: 11.4 along b, and from 15.5 to 27.9 in the plane of a and c, with a mean of 18.3. Of the 13.7 that the ions add to the mean, 3.52 comes from the vibration at 208 cm⁻¹ (kinetic energy 54% O, 26% Te and 20% Zn), 1.36 from that at 247 cm⁻¹ (48% O, 38% Zn and 14% Te) and 1.20 from that at 141 cm⁻¹ (58% Te, 21% O and 21% Zn). The lowest vibration that adds 0.1 or more is at 53 cm⁻¹ (56% Te and 35% O), and adds 0.24. The polar vibrations' mean frequency, weighted by what each adds and taken over inverse squares, is 156 cm⁻¹.", "Optical vibrations at Γ, without the longitudinal shift, run from 48 to 720 cm⁻¹, and number 75. The lowest one's kinetic energy is 50% Te, 29% Zn and 21% O, and the highest one's 90% O. With the field that a long polar wave brings, the highest frequency in any direction is 729 cm⁻¹."]}, "run_times": {"this_calculation": ["Our DFT code, PBEsol DFPT Γ-point phonons, permittivity and Born charges with their ground state (26 atoms, 24 k-points, 24-point k-mesh for the density and further k-points of its own for the field's response): 59 s on 16 vCPUs (AMD EPYC)."]}}